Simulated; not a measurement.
{"formula": "CuCrSe2", "space_group": "R3m", "property": "refractive index and optical absorption", "method": {"name": "r²SCAN by independent particles, moved to HSE06's gap, without excitons, local fields, phonons or spin–orbit coupling", "program": "dft", "known_error": "We have no test on magnets, and in our tests on 54 other crystals with direct gaps over 1.2 eV, it missed the refractive index measured below the gap by 3% on average."}, "notes": ["In a magnet one shift for all transitions is crude, and those within an ion's own shell, which colour many such crystals, are missing.", "HSE06 can open a false gap in a magnetic chalcogenide, pnictide or intermetallic compound of V, Cr, Fe, Co or Ni that is really a metal, or make a real gap far too wide: in one of our tests three times the measured one.", "The onsets share the error of HSE06's gap. In our tests on 44 magnetic insulators of 3d metals, HSE06 missed the measured gap, mostly an edge of absorption, by 0.7 eV on average, and was usually too wide.", "The remaining notes are on the crystal's structure and ground state.", "r²SCAN can choose the wrong magnetic order, or give one to a crystal that really has none."], "caution": "Some of these results are doubtful; see the notes after them.", "structure": {"cell": {"a": 3.725, "c": 19.065}, "sites": [["Cu", "3a", 0, 0, 0], ["Cr", "3a", 0, 0, 0.1433], ["Se", "3a", 0, 0, 0.397], ["Se", "3a", 0, 0, 0.8783]], "relaxed_in": "r²SCAN", "starting_structure": "a measured one from the Crystallography Open Database"}, "values": {"refractive_index_at_long_wavelengths": 3.37, "electronic_permittivity": 11.4, "refractive_index_at_589_nm": 4.07, "refractive_index_at_589_nm_by_polarisation": {"across c": 4.16, "along c": 3.87}, "birefringence_at_long_wavelengths": 0.104, "birefringence_at_589_nm": 0.294, "abbe_number": null, "onset_of_direct_absorption_at_1_per_μm_eV": 1.68, "onset_above_band_gap_eV": 0.75, "onset_of_direct_absorption_at_10_per_μm_eV": 1.81, "direct_absorption_at_589_nm_per_μm": 20, "efficiency_of_an_ideal_solar_cell_0.5_μm_thick_by_direct_absorption_percent": 13.2}, "ground_state": {"method": "r²SCAN", "program": "dft", "energy_above_hull_meV_per_atom": 37, "magnetic_order": "antiferromagnetic"}, "notes_on_the_results": {"notes": ["Every transition is moved up by 0.76 eV, which makes the least direct gap 1.68 eV, as in HSE06. The band gap in HSE06 is 0.94 eV, and without phonons nothing is absorbed between the two.", "The transition across r²SCAN's least direct gap is weak: its Kane energy 2|p|²/m is 0.60 eV, as a mean over polarisations (0.03 across c and 1.7 along c). The first transition at that point whose mean Kane energy is 1 eV or more lies 1.45 eV higher.", "The polarisations' onsets lie close together: their spread, from where one reaches 1 per μm to where all do, is 0.05 eV.", "Up to 9 eV, the mean ε₂, smoothed, has peaks of 17 at 2.6 eV, 7.9 at 4.8 eV and 7.2 at 6.3 eV.", "Light of 589 nm lies above the direct gap, so the index there is the real part of a complex one, which we haven't tested and which can change fast with the wavelength. The mean index doesn't rise from 656 nm to 486, where it is 4.60 and 4.33, so it has no Abbe number.", "Sunlight (AM1.5G) offers 51.6 mA/cm² above the band gap of 0.94 eV, of which a film 500 nm thick on a mirror, with no reflection at its front, absorbs 22.9. With only the radiative loss of a perfect absorber with that gap, a film's efficiency would be 13.2%. That counts only direct absorption. With so indirect a gap a real film also absorbs with a phonon's help, as silicon does, and could be far more efficient.", "The remaining notes are on the crystal's structure and ground state.", "Learned potentials relaxed some other structures of this formula and put them higher, and DFT didn't calculate them, so one may still be lower.", "Without a U, the gap in r²SCAN of a compound with moments on an open d shell can be several times too narrow."]}, "run_times": {"this_property": ["HSE06 single point with band energies, 2 runs (8 atoms, 64 k-points, bands at 4 k-points, spin-polarised): 69 s to 4.3 min each on 16 vCPUs (AMD EPYC).", "PBEsol+U single point, 6 runs (8 atoms, 16 k-points, spin-polarised): 4 to 7 s each on 4 vCPUs (Intel Xeon), summing to 37 s.", "PBEsol+U search for the lowest filling of the orbitals (8 atoms, 16 k-points, spin-polarised, light settings): 6 s on 4 vCPUs (AMD EPYC).", "r²SCAN single point with independent-particle optics, 2 runs (8 atoms, 1,568 k-points, spin-polarised): 46 s (1 k-point for the optics, 22 empty bands) and 6.6 min (41 empty bands) on 16 vCPUs (AMD EPYC).", "Together these used 3.5 vCPU-hours."]}}